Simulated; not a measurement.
{"formula": "Ag4SiO4", "space_group": "P4_2/n", "property": "point defect", "of": {"defect": "interstitial H"}, "method": {"name": "HSE06 supercell at one k-point, with the atoms held where r²SCAN left them after a search in PBEsol, and corrected for its size", "program": "VASP 6.6.1, with our DFT code for the band gap and the permittivities, and pydefect 0.10.1 for the correction", "known_error": "This sort of defect wasn't checked systematically, but donors' levels deeper than 0.1 eV were 0.3 eV from measured ones on average, and anion vacancies' 0.5 eV."}, "notes": ["Charges from +1 to −1 were calculated, in a supercell of 72 atoms whose images lie 10.5 Å apart. There, at one mean-value k-point, away from Γ, VASP relaxed ten defect structures with PBEsol, and then, with r²SCAN, the best at each charge that the defect held. A relaxation stops, often at its first step in the second functional, once it is predicted to gain under 4 meV more in the first or 8 meV in the second, and that gain is counted. One that runs out of steps may have up to 50 meV left. The size correction (after Kumagai and Oba) uses a static permittivity of 8.6 to 9.1 by axis.", "Only its likeliest places were calculated, so a lower one may have been missed. Only the nearest neighbours are listed, so longer bonds may be left out.", "The remaining notes are on the crystal's structure and ground state.", "r²SCAN puts Cu's and Ag's filled d levels too high, so such a compound's gap is typically 0.8 to 1.5 eV too narrow, and can close."], "caution": "Some of these results are doubtful; see the notes after them.", "structure": {"origin_choice": 2, "cell": {"a": 7.415, "c": 4.758}, "sites": [["Ag", "8g", 0.0733, 0.6389, 0.208], ["Si", "2a", 0.25, 0.25, 0.25], ["O", "8g", 0.0794, 0.1871, 0.0549]], "relaxed_in": "r²SCAN", "starting_structure": "a measured one from the Crystallography Open Database"}, "values": {"host_band_gap_eV": 1.85, "stable_charges": [1, 0], "transition_levels": [{"charges": "+1/0", "above_valence_band_eV": null, "below_conduction_band_eV": null}]}, "ground_state": {"method": "r²SCAN", "program": "our DFT code", "energy_above_hull_meV_per_atom": 0, "magnetic_order": "none"}, "notes_on_the_results": {"notes": ["VASP then ran HSE06 on three of the defect's structures and on the perfect cell, with the atoms held. Those are the states that were stable in r²SCAN or might become so, and the hybrid hasn't tested any other charge. The valence-band top is the perfect cell's highest level, moved by r²SCAN's step from its k-point to the true top, and the gap of 1.8 eV is HSE06's by our DFT code.", "A carrier that is widely spread in r²SCAN isn't shown to be localised in the hybrid. In so small a cell its exchange with itself and the size correction then make its level too deep, so that isn't settled.", "As the Fermi level rises through the gap, the defect's charge goes from +1 to 0. (+1/0) isn't settled, and came out 1.41 eV above the valence-band top and 0.44 eV below the conduction-band bottom. No negative state was found to be stable in the gap (though the crossing (0/−1) lies only 0.11 eV inside the conduction band).", "Counting from the valence-band top, the study from r²SCAN's energies, in the same gap, has (+1/0) at 1.56 eV; (0/−1) at 1.77 eV.", "At a charge of +1, it has 1 O at 1.00 Å. At a charge of 0, with one unpaired electron and 64% of the atoms' spin on four Ag and two O, it has 1 O at 1.00 Å."]}, "run_times": {"this_property": ["Our DFT code, r²SCAN single point (18 atoms, 45 k-points): 9 s on 4 vCPUs (AMD EPYC).", "Our DFT code, HSE06 single point with band energies (18 atoms, 54 k-points, bands at 2 k-points): 82 s on 16 vCPUs (AMD EPYC).", "Our DFT code, r²SCAN single point with band energies (18 atoms, 64 k-points, bands at 4 k-points): 10 s on 4 vCPUs (AMD EPYC).", "Our DFT code, r²SCAN DFPT Γ-point phonons, permittivity and Born charges with their ground state (18 atoms, 90 k-points, further k-points of its own for the field's response): 4.6 min on 4 vCPUs (Intel Xeon 6975P-C).", "pydefect, finite-size charge corrections, 12 runs: 2 to 3 s each on 4 vCPUs, summing to 25 s.", "Its runs, timed or not, include those on the perfect crystal, and the semilocal search for the defect's structures."]}}